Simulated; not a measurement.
{"formula": "Zr2GaAl2", "space_group": "Fdd2", "property": "plasma frequency and Fermi velocity", "method": {"name": "r²SCAN", "program": "The DFT code and BoltzTraP2 26.3.1", "known_error": "In our tests on 28 metals, its plasma frequencies missed the measured ones by 13% in the median and were mostly too high, most of all in the magnets Fe and FeSn, at 1.7 and 2.6 times the measured."}, "notes": ["BoltzTraP2 interpolated the bands from 195 irreducible k-points. The sums over the Fermi surface are at 300 K, without spin–orbit coupling. The plasma frequency is Drude's, unscreened. All electrons are taken to have one mean free path λ, which isn't calculated. Correlations that make electrons heavier are left out."], "values": {"plasma_frequency_eV": 3.12, "rms_fermi_velocity_1e5_m_per_s": 4.01, "resistivity_times_mean_free_path_1e-16_ohm_m2": 21.2, "lowest_plasma_frequency_eV": 2.5, "highest_plasma_frequency_eV": 3.82, "resistivity_times_mean_free_path_along_best_axis_1e-16_ohm_m2": 14.9, "resistivity_times_mean_free_path_along_worst_axis_1e-16_ohm_m2": 30.5}, "structure": {"cell": {"a": 9.567, "b": 13.722, "c": 5.604}, "sites": [["Zr", "16b", 0.0682, 0.1972, 0], ["Ga", "8a", 0, 0, 0.127], ["Al", "16b", 0.0683, 0.1137, 0.5022]], "relaxed_in": "r²SCAN", "starting_structure": "a calculated one, made by putting other elements into a structure from the Materials Project or the Crystallography Open Database and relaxing it with the learned potential PET-OMat"}, "ground_state": {"method": "r²SCAN", "program": "dft", "energy_above_hull_meV_per_atom": 46, "magnetic_order": "none"}, "notes_on_the_results": {"notes": ["The plasma frequency is 3.82 eV along c, 2.90 along a and 2.50 along b, with a root mean square of 3.12. On their own k-mesh, these sums have 0.43 states per eV and atom at the Fermi level.", "The resistivity times λ is 14.9 × 10⁻¹⁶ Ω m² along c, 24.0 along a and 30.5 along b, with a harmonic mean of 21.2."]}, "run_times": {"this_property": ["r²SCAN single point with band energies, 3 runs (10 atoms, 245 k-points): from 9 s (bands at 88 k-points) to 20 s (bands at 320 k-points) on 16 vCPUs (AMD EPYC), summing to 42 s.", "BoltzTraP2, band interpolation and Boltzmann transport, 2 runs (10 atoms, 4 bands): 3 s (88 irreducible k-points) and 4 s (195 irreducible k-points) on 4 vCPUs (AMD EPYC).", "Together these used 12 vCPU-minutes."]}}